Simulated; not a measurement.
{"formula": "BaMgZnS3", "space_group": "Cmcm", "property": "effective masses", "method": {"name": "r²SCAN without spin–orbit coupling or phonons, as the bare bands' conductivity masses, averaged over each edge's carriers at 300 K", "program": "The DFT code and BoltzTraP2 26.3.1", "known_error": "In our tests against HSE06 with spin–orbit coupling, r²SCAN's mean masses were 8% off for the electrons of 12 semiconductors and 13% off for the holes of nine, which were mostly too light."}, "notes": ["A carrier's mass is the harmonic mean over directions.", "The distance to the next band is the least at one k-point, among the states within 0.1 eV of the edge.", "Coordinates of k are in the reciprocal axes of the conventional cell.", "The remaining notes are on the crystal's structure and ground state.", "The gap in r²SCAN is typically 20 to 30% too narrow, by our tests."], "values": {"electron_mass_mₑ": 0.48, "electron_masses_by_direction_mₑ": {"along a": 0.25, "along b": 0.7, "along c": 1.1}, "electron_density_of_states_mass_mₑ": 0.56, "effective_density_of_conduction_states_at_300_K_per_cm3": 1.1e+19, "conduction_bottom_at": "zone-boundary point k = (0, 1, 0)", "distance_to_the_next_conduction_band_eV": 0.32, "hole_mass_mₑ": 0.97, "hole_masses_by_direction_mₑ": {"along c": 0.5, "along a": 1.5, "along b": 2.3}, "hole_density_of_states_mass_mₑ": 1.1, "effective_density_of_valence_states_at_300_K_per_cm3": 3e+19, "valence_top_at": "Γ", "distance_to_the_next_valence_band_eV": 0.06}, "structure": {"cell": {"a": 3.97, "b": 13.571, "c": 9.92}, "sites": [["Ba", "4c", 0, 0.2524, 0.25], ["Mg", "4a", 0, 0, 0], ["Zn", "4c", 0, 0.5325, 0.25], ["S", "4c", 0, 0.9361, 0.25], ["S", "8f", 0, 0.3737, 0.5575]], "relaxed_in": "r²SCAN", "starting_structure": "a calculated one from the Alexandria database"}, "ground_state": {"method": "r²SCAN", "program": "dft", "energy_above_hull_meV_per_atom": 35, "magnetic_order": "none"}, "run_times": {"this_property": ["r²SCAN single point with band energies (12 atoms, 48 k-points, bands at 64 k-points): 19 s on 4 vCPUs (AMD EPYC).", "r²SCAN single point with band energies, 5 runs (12 atoms, 48 k-points): from 12 s (bands at 320 k-points) to 14 s (bands at 251 k-points) on 16 vCPUs (AMD EPYC), summing to 66 s.", "BoltzTraP2, band interpolation and Boltzmann transport (12 atoms, 6 bands, 548 irreducible k-points): 32 s on 4 vCPUs (Intel Xeon).", "Together these used 21 vCPU-minutes."]}}